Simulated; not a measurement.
{"series": "Guests making the same hops into vacancies of amorphous Ta₂N, in which only the guest changes", "guest": "Pd", "host": "amorphous Ta₂N", "what": "One Pd atom on a site of Ta, hopping into a vacancy of that site's element beside it. A real glass needn't diffuse by vacancies, which can close up, above all when it's warm.", "method": "Plane-wave PAW DFT in our DFT code, in neutral cells at the host's own lattice, with a Gaussian smearing of 0.1 eV and no vibrational terms. r²SCAN relaxed the atoms to about 0.025 eV/Å, and ran climbing-image elastic bands to 0.06, at the one k-point (¼, ¼, ¼) and without the program's default test that a top has only one unstable direction. Its energies are single points with a search for lower electronic states, on a shifted 2×2×2 mesh, with a smooth cutoff centred on 510 eV, and are extrapolated to no smearing. PBEsol and RPBE have the same structures, scaled to the host's volume in that functional, with no relaxation or search of their own, so a very low barrier can come out negative. They start from r²SCAN's state, or for a foreign guest from V to Ni afresh, with a moment on it.", "search": "The learned potential PET-MAD-S 1.6 tried 24 random vacancies, each with up to three of its nearest like atoms. 23 stayed open at both ends of a hop with a barrier, and each took its easiest such hop. r²SCAN ran 12 of them for the host's own atom, and these are among those that it confirmed. So they aren't a fair sample of all its sites, and probably favour that atom over a guest. A guest starts from that atom's band. The potential also relaxed three bowed paths for it, and r²SCAN ran the lowest that went another way, if that was about as low. Other neighbours' hops, and the vacancy's way back round the guest, weren't tried.", "definitions": "The substitution energy is that of exchanging a host atom for the guest, with both elements as reservoirs. It and the binding count from any lower state to which the host relaxed once its atom was put back (host_settled_by_eV). A vacancy's formation energy is against its own element too. The binding is positive where the guest makes the vacancy cheaper to form. The barrier is the path's top over its start. The activation over the host's own atom is the guest's barrier, less that atom's on the same hop and less the binding. An element's reference is its crystal, relaxed in each functional: face-centred cubic Pd (μB an atom: 0.4 in r²SCAN, 0.2 in PBEsol, 0.4 in RPBE, though the real metal is no magnet); body-centred cubic Ta. A rate is (kT/h) exp(−barrier/kT), with that prefactor assumed, for a guest that is already at the start. It ignores the hop back, and so is no rate of diffusion. Neighbours lie within 0.45 Å of the sum of the two covalent radii. Charges and volumes are Bader's, and are null where the program warned of unstable basins at or beside the guest, and for Be, whose charges proved erratic. Moments are Hirshfeld's, and in a host that is otherwise no magnet a small one on the cell alone may be an artefact. atoms_near lists those within 3.6 Å of the guest, by their x, y and z from it in Å. band is at the one k-point, and gives each image's distance of the guest from its start in Å, and its energy in eV. Of the other bands, an unfinished one was usually stopped as too high, so its top is no saddle, and one to no well ends under 0.05 eV below its top. band's_warnings are the program's own codes. estimated_change_at_a_relaxed_volume_eV comes from the pressures and the bulk modulus, and isn't included in any value.", "lab_check": "This sort of host hasn't been checked. In metallic glasses, changes between guests in the main method's mean activation over the host's own atom missed those in measured activation energies of diffusion by 105% of their size.", "known_errors": "Sites differ, and one guest's barriers in one host scatter by a median 60% of their mean. A missed path leaves a barrier too high. Twice as many bowed paths from another seed moved 48 barriers by a mean of 0.000 eV (0.0% of their mean size). Going from the one k-point to the mesh moved 1309 barriers of voids and vacancies by a mean of 0.05 eV (5% of their mean size), and a 3×3×3 mesh then moved 16 voids' barriers by a mean of 0.02 eV (1% of their mean size). VASP's r²SCAN, on the same structures, differed from 23 barriers by a mean of 0.005 eV (0.5% of their mean size). The test of a top's order left 13 voids' barriers unchanged, 12 of them in metallic glasses. Three more, in trial cells of nitrides, gave no comparison, as the repeat found a lower start. No larger cell was tried.", "the_host": {"cells": "3 periodic cells with no surface, chosen from four or five for a low energy and no strong Bragg peak, though so small a cell can be partly ordered or demixed. Learned potentials quenched them from the melt (NEP89, under 1 GPa, at about 600 K/ps; PET-MAD-S 1.6 at about 3000 K/ps), with springs to keep hot anions from pairing. The learned PET-MAD-S 1.6 annealed each briefly and kept whichever of 460 or more local disturbances, swaps of unlike atoms among them, lowered it, and r²SCAN relaxed it to about zero stress. Such a glass can still settle further, and a deposited film can be more porous, less pure or crystalline.", "atoms_in_a_cell": {"N": 36, "Ta": 72}, "in_r²SCAN_without_spin": {"density_g_cm3": 14.87, "one_cell's_rough_bulk_modulus_GPa": 240, "states_at_the_Fermi_level_per_eV_and_atom": 0.42, "mean_Bader_charges_e": {"N": -1.76, "Ta": 0.88}}}, "over_the_hops": {"on_Ta_sites": {"substitution_energy_eV": {"count": 4, "mean": {"r²SCAN": 1.23, "PBEsol": 1.3, "RPBE": 1.12}, "r²SCAN's_range": [-0.01, 2.26], "r²SCAN's_standard_error": 0.54, "methods'_agreement_beyond_0.05_eV": {"on_each_member's_sign": {"agree": 3, "disagree": 0, "too_close_to_tell": 1}, "on_each_pair's_order": {"agree": 6, "disagree": 0}}}, "binding_to_the_vacancy_eV": {"count": 1, "mean": {"r²SCAN": 0.17, "PBEsol": 0.16, "RPBE": 0.21}, "methods'_agreement_beyond_0.05_eV": {"on_each_member's_sign": {"agree": 1, "disagree": 0}}}, "barrier_eV": {"count": 2, "mean": {"r²SCAN": 0.25, "PBEsol": 0.25, "RPBE": 0.26}, "r²SCAN's_range": [0.19, 0.3], "r²SCAN's_standard_error": 0.06, "methods'_agreement_beyond_0.05_eV": {"on_each_member's_sign": {"agree": 2, "disagree": 0}, "on_each_pair's_order": {"agree": 1, "disagree": 0}}}, "activation_over_the_host's_own_atom_eV": {"count": 1, "mean": {"r²SCAN": -0.59, "PBEsol": -0.43, "RPBE": -0.63}, "methods'_agreement_beyond_0.05_eV": {"on_each_member's_sign": {"agree": 1, "disagree": 0}}}}}, "hops": [{"hop": 1, "cell": 1, "between_sites_of": "Ta", "no_binding": "Beside the vacancy the guest led to an arrangement that is lower for the host's own atom too, and that gain would count as binding.", "doubts": ["At the start, the guest lies over 1 Å from its place in the hop of the host's own atom."], "barrier_eV": {"r²SCAN": 0.19, "PBEsol": 0.17, "RPBE": 0.22}, "end_over_start_eV": {"r²SCAN": -0.76, "PBEsol": -0.77, "RPBE": -0.72}, "substitution_energy_eV": {"r²SCAN": 0.67, "PBEsol": 0.76, "RPBE": 0.58}, "barrier_of_the_host's_own_atom_eV": {"r²SCAN": 0.29, "PBEsol": 0.47, "RPBE": 0.35}, "vacancy's_formation_energy_with_no_guest_eV": {"r²SCAN": 2.66, "PBEsol": 2.77, "RPBE": 2.37}, "log10_of_the_hop's_rate_per_s": {"100 °C": {"r²SCAN": 10.3, "PBEsol": 10.6, "RPBE": 9.9, "spread": 0.7}, "400 °C": {"r²SCAN": 11.7, "PBEsol": 11.9, "RPBE": 11.5, "spread": 0.4}}, "in_r²SCAN": {"with_no_vacancy": {"distance_from_the_site_Å": 0.9, "neighbours": {"N": {"count": 2, "shortest_Å": 2.14, "mean_Å": 2.32}, "Ta": {"count": 9, "shortest_Å": 2.73, "mean_Å": 2.96}}, "charge_e": -0.74, "volume_Å³": 18.8, "moment_μB": 0.0}, "at_the_start": {"neighbours": {"N": {"count": 1, "shortest_Å": 2.08, "mean_Å": 2.08}, "Ta": {"count": 9, "shortest_Å": 2.72, "mean_Å": 3.09}}, "charge_e": -0.32, "volume_Å³": 18.9, "moment_μB": 0.0, "atoms_near": "N 0.11 0.05 -2.07; N -0.60 0.58 2.45; N -0.55 -2.08 1.49; Ta 2.50 0.96 0.45; Ta 0.87 -0.88 2.45; Ta -1.74 1.24 -1.86; Ta 2.04 -1.03 -1.78; N 1.16 2.45 1.13; Ta 0.76 -2.87 0.18; Ta -2.22 -0.60 2.13; N -2.43 -0.74 -1.98; N 0.67 -2.66 -2.01; Ta 1.07 1.62 -2.88; N 2.31 2.21 -1.41; Ta -0.84 -1.58 -3.01; Ta 0.58 3.43 -0.56"}, "at_the_top": {"neighbours": {"N": {"count": 3, "shortest_Å": 2.21, "mean_Å": 2.29}, "Ta": {"count": 9, "shortest_Å": 2.65, "mean_Å": 3.12}}, "charge_e": -0.17, "volume_Å³": 18.5, "moment_μB": 0.0, "atoms_near": "N 0.37 -0.70 -2.07; N -0.36 -0.17 2.18; N 1.50 1.72 0.84; Ta -1.51 0.44 -2.13; Ta 2.80 0.18 0.16; Ta 1.12 -1.66 2.12; Ta 0.87 2.68 -0.87; Ta -1.97 -1.37 1.84; N -0.29 -2.84 1.16; Ta 1.27 1.10 2.73; N 2.58 1.44 -1.72; N -3.36 -0.53 0.63; N -2.15 -1.54 -2.27; Ta 1.28 0.78 -3.15; Ta -2.15 2.77 -0.32; Ta 2.31 -1.79 -1.99"}, "moving_most_across_the_top": "the guest", "at_the_end": {"neighbours": {"N": {"count": 2, "shortest_Å": 2.23, "mean_Å": 2.27}, "Ta": {"count": 8, "shortest_Å": 2.52, "mean_Å": 2.91}}, "charge_e": -0.7, "volume_Å³": 19.8, "moment_μB": 0.0}, "jump_Å": 2.72, "neighbours_left_behind": 7, "other_atoms_that_moved_over_1_Å": [], "band": [[0.0, 0.0], [0.2, 0.03], [0.7, 0.2], [0.9, 0.22], [1.2, 0.2], [1.4, 0.11], [1.8, -0.16], [2.0, -0.42], [2.4, -0.61], [2.6, -0.66], [2.7, -0.68]], "moved_with_spin": false, "rise_in_the_cell's_pressure_from_start_to_top_GPa": -0.38, "estimated_change_at_a_relaxed_volume_eV": {"barrier": -0.01}}}, {"hop": 2, "cell": 1, "between_sites_of": "Ta", "no_barrier": "The guest hardly rests at its start, as its path rises by under 0.05 eV, on the band or in the single points.", "no_binding": "The pair falls from its start with hardly any barrier, so that is no resting place.", "substitution_energy_eV": {"r²SCAN": 1.99, "PBEsol": 2.08, "RPBE": 1.89}, "barrier_of_the_host's_own_atom_eV": {"r²SCAN": 1.17, "PBEsol": 1.09, "RPBE": 1.15}, "vacancy's_formation_energy_with_no_guest_eV": {"PBEsol": 1.79, "RPBE": 1.34}, "in_r²SCAN": {"with_no_vacancy": {"distance_from_the_site_Å": 0.4, "neighbours": {"N": {"count": 3, "shortest_Å": 2.09, "mean_Å": 2.23}, "Ta": {"count": 9, "shortest_Å": 2.73, "mean_Å": 2.95}}, "charge_e": -0.2, "volume_Å³": 15.9, "moment_μB": 0.0}, "at_the_start": {"neighbours": {"N": {"count": 2, "shortest_Å": 2.11, "mean_Å": 2.16}, "Ta": {"count": 8, "shortest_Å": 2.62, "mean_Å": 2.94}}, "charge_e": -0.26, "volume_Å³": 17.7, "moment_μB": 0.0, "atoms_near": "N 2.10 0.18 -0.17; N -1.76 1.31 0.28; Ta -0.85 1.75 -1.76; Ta 1.97 -1.83 -0.22; N -2.15 -1.60 -0.48; Ta -1.69 -1.59 1.52; Ta 1.85 2.05 -0.70; N -1.02 -0.09 2.72; Ta 2.37 0.46 1.89; Ta -0.58 -2.90 -0.97; Ta -0.66 2.98 0.79; Ta -2.37 -0.55 -2.20; N -0.80 -1.81 -2.87"}}}, {"hop": 3, "cell": 2, "between_sites_of": "Ta", "doubts": ["Some of these results are doubtful; see the notes after them."], "barrier_eV": {"r²SCAN": 0.3, "PBEsol": 0.32, "RPBE": 0.3}, "end_over_start_eV": {"r²SCAN": 0.06, "PBEsol": 0.05, "RPBE": 0.08}, "substitution_energy_eV": {"r²SCAN": -0.01, "PBEsol": -0.07, "RPBE": -0.04}, "binding_to_the_vacancy_eV": {"r²SCAN": 0.17, "PBEsol": 0.16, "RPBE": 0.21}, "activation_over_the_host's_own_atom_eV": {"r²SCAN": -0.59, "PBEsol": -0.43, "RPBE": -0.63}, "barrier_of_the_host's_own_atom_eV": {"r²SCAN": 0.72, "PBEsol": 0.58, "RPBE": 0.71}, "vacancy's_formation_energy_with_no_guest_eV": {"r²SCAN": 1.71, "PBEsol": 1.98, "RPBE": 1.4}, "log10_of_the_hop's_rate_per_s": {"100 °C": {"r²SCAN": 8.8, "PBEsol": 8.6, "RPBE": 8.9, "spread": 0.3}, "400 °C": {"r²SCAN": 10.9, "PBEsol": 10.8, "RPBE": 10.9, "spread": 0.1}}, "in_r²SCAN": {"with_no_vacancy": {"distance_from_the_site_Å": 0.2, "neighbours": {"N": {"count": 1, "shortest_Å": 2.37, "mean_Å": 2.37}, "Ta": {"count": 9, "shortest_Å": 2.68, "mean_Å": 2.91}}, "charge_e": -1.08, "volume_Å³": 20.1, "moment_μB": 0.0}, "at_the_start": {"neighbours": {"N": {"count": 1, "shortest_Å": 2.37, "mean_Å": 2.37}, "Ta": {"count": 8, "shortest_Å": 2.68, "mean_Å": 2.99}}, "charge_e": -0.81, "volume_Å³": 22.2, "moment_μB": 0.0, "atoms_near": "N 1.43 -1.19 -1.46; Ta -2.18 -1.54 0.21; Ta -0.22 -0.98 2.62; N -0.53 2.58 1.01; Ta 1.58 -2.37 0.17; Ta -2.47 1.32 0.87; Ta -0.15 2.67 -1.35; N -1.85 -1.62 -1.76; Ta -2.28 0.45 -2.05; Ta 2.76 0.49 -1.44; N -2.17 2.30 -0.97; Ta 0.53 -0.66 -3.26; N 0.57 -3.01 1.78; N 0.52 0.79 3.47"}, "at_the_top": {"neighbours": {"Ta": {"count": 9, "shortest_Å": 2.7, "mean_Å": 3.16}}, "charge_e": -0.65, "volume_Å³": 22.1, "moment_μB": 0.0, "atoms_near": "N -1.36 2.17 0.36; Ta -1.06 -1.45 2.02; Ta 1.84 0.07 -2.06; N 0.64 -1.70 -2.22; Ta 0.73 -2.74 -0.49; N -0.35 0.39 2.87; Ta 0.41 2.96 0.99; Ta -0.99 2.32 -2.00; Ta 1.60 -0.50 2.92; Ta -2.84 -1.78 -0.39; N 2.39 2.41 0.49; Ta 3.15 -1.50 0.33; Ta -3.36 0.97 0.19"}, "moving_most_across_the_top": "the guest", "at_the_end": {"neighbours": {"Ta": {"count": 7, "shortest_Å": 2.76, "mean_Å": 2.95}}, "charge_e": -0.76, "volume_Å³": 21.8, "moment_μB": 0.0}, "jump_Å": 1.99, "neighbours_left_behind": 6, "other_atoms_that_moved_over_1_Å": [], "band": [[0.0, 0.0], [0.3, 0.03], [0.5, -0.03], [0.3, 0.03], [0.7, 0.17], [1.1, 0.33], [1.7, 0.16], [2.0, 0.04]], "band's_warnings": ["neb_end_point"], "other_bands'_tops_eV": ["0.33"], "moved_with_spin": false, "rise_in_the_cell's_pressure_from_start_to_top_GPa": -0.35, "estimated_change_at_a_relaxed_volume_eV": {"barrier": -0.01}}, "notes_on_the_results": {"doubts": ["At the end, the guest lies over 1 Å from its place in the hop of the host's own atom."]}}, {"hop": 4, "cell": 3, "between_sites_of": "Ta", "no_barrier": "From both sites the guest relaxed to within 1 Å of one place, so it makes no hop between them.", "no_binding": "The guest's places with and without the vacancy are 3.0 Å apart, so the difference between two sites would count as binding.", "doubts": ["At the start, the guest lies over 1 Å from its place in the hop of the host's own atom."], "substitution_energy_eV": {"r²SCAN": 2.26, "PBEsol": 2.44, "RPBE": 2.07}, "barrier_of_the_host's_own_atom_eV": {"r²SCAN": 0.5, "PBEsol": 0.61, "RPBE": 0.48}, "vacancy's_formation_energy_with_no_guest_eV": {"PBEsol": 2.78, "RPBE": 2.59}, "in_r²SCAN": {"with_no_vacancy": {"distance_from_the_site_Å": 0.3, "neighbours": {"N": {"count": 5, "shortest_Å": 2.17, "mean_Å": 2.37}, "Ta": {"count": 8, "shortest_Å": 2.74, "mean_Å": 2.94}}, "charge_e": -0.01, "volume_Å³": 15.7, "moment_μB": 0.0}, "at_the_start": {"neighbours": {"N": {"count": 1, "shortest_Å": 2.39, "mean_Å": 2.39}, "Ta": {"count": 10, "shortest_Å": 2.71, "mean_Å": 2.96}}, "charge_e": -1.01, "volume_Å³": 20.5, "moment_μB": 0.0, "atoms_near": "N -0.57 -1.16 -2.01; Ta 1.39 1.87 1.38; Ta 2.66 -0.71 0.57; Ta -2.30 0.07 -1.64; Ta 0.12 -0.27 2.82; Ta -2.52 -0.93 1.12; Ta 1.11 -2.33 -1.48; Ta -1.39 2.63 -0.13; Ta 0.48 -2.63 1.34; Ta 2.38 1.52 -1.45; N -1.58 2.05 -2.16; Ta -1.62 -2.77 -1.10; N 0.06 1.90 2.95"}}}], "run_times": ["r²SCAN relaxations and elastic bands in our DFT code, for a hop into a vacancy, 8 runs (107 atoms): 21 to 65 s each on one H200.", "searches for lower electronic states, and single points in r²SCAN, PBEsol and RPBE, in our DFT code, 14 runs (107 to 108 atoms): 49 to 171 s each on one H200.", "a search for paths on the learned potential PET-MAD-S 1.6, 4 runs (107 atoms): 115 to 1,128 s each on 4 vCPUs (AMD EPYC).", "r²SCAN relaxations in our DFT code, of a guest on the host's site, 4 runs (108 atoms): 436 to 635 s each on 8 vCPUs (AMD EPYC).", "r²SCAN relaxation of an element's crystal in our DFT code, 2 runs (1 atoms): 9 to 11 s each on 8 vCPUs (AMD EPYC).", "PBEsol relaxation of an element's crystal in our DFT code, 2 runs (1 atoms): 8 to 9 s each on 8 vCPUs (AMD EPYC).", "RPBE relaxation of an element's crystal in our DFT code, 2 runs (1 atoms): 8 to 9 s each on 8 vCPUs (AMD EPYC).", "searches for lower electronic states, and single points in r²SCAN, PBEsol and RPBE, in our DFT code (108 atoms): 56 s on one H100."]}